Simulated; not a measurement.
{"formula": "C4H11NO4", "space_group": "Pca2_1", "property": "Bader charges", "method": {"name": "r²SCAN+rVV10, with Bader's analysis of the density", "program": "our DFT code", "known_error": "In our tests on over 100 crystals, our DFT code's and VASP's mean charges of an element differed by 0.01 e in the median, and by about 0.3 e at most, in perchlorates, where our DFT code's match a calculation with all the electrons."}, "notes": ["Sites are numbered by element in the order of the structure's list, and are given only where an element's atoms differ by 0.05 e or more.", "A Bader charge is not an oxidation state: in a salt it's usually smaller, and in an alloy it also counts how the atoms share the space.", "Our own script averages the atoms' charges, and gives any maximum of the density on a bond between two like atoms of a non-metal or metalloid to those atoms.", "The remaining notes are on the crystal's structure and ground state.", "In a crystal of molecules, the gap in r²SCAN+rVV10 was typically 35 to 45% narrower than by G₀W₀ in our tests."], "structure": {"cell": {"a": 10.162, "b": 5.463, "c": 11.269}, "sites": [["C", "4a", 0.0588, 0.0429, 0], ["C", "4a", 0.1395, 0.2241, 0.0722], ["C", "4a", 0.1509, 0.2912, 0.6766], ["C", "4a", 0.2255, 0.9181, 0.2133], ["H", "4a", 0.0189, 0.6881, 0.8821], ["H", "4a", 0.0657, 0.1957, 0.7123], ["H", "4a", 0.0825, 0.2998, 0.1456], ["H", "4a", 0.1226, 0.6334, 0.4245], ["H", "4a", 0.1205, 0.4191, 0.6078], ["H", "4a", 0.171, 0.3725, 0.0136], ["H", "4a", 0.1652, 0.7777, 0.1721], ["H", "4a", 0.1735, 0.0062, 0.2863], ["H", "4a", 0.1894, 0.0223, 0.5545], ["H", "4a", 0.2025, 0.3832, 0.7485], ["H", "4a", 0.1835, 0.8383, 0.746], ["O", "4a", 0.0305, 0.4157, 0.3239], ["O", "4a", 0.0583, 0.8954, 0.4773], ["O", "4a", 0.1135, 0.8485, 0.9683], ["O", "4a", 0.1488, 0.4744, 0.39], ["N", "4a", 0.2409, 0.1072, 0.623]], "relaxed_in": "r²SCAN+rVV10", "starting_structure": "a measured one from the Crystallography Open Database"}, "values": {"mean_charges_e": {"C": 0.62, "H": 0.23, "O": -0.97, "N": -1.1}, "charges_of_unlike_sites_e": {"C1": 1.76, "C2": 0.22, "C3": 0.25, "C4": 0.24, "H1": 0.63, "H2": 0.06, "H3": 0.12, "H4": 0.63, "H5": 0.08, "H6": 0.11, "H7": 0.08, "H8": 0.1, "H9": 0.52, "H10": 0.11, "H11": 0.07, "O1": -0.67, "O2": -1.29, "O3": -1.26, "O4": -0.66}, "mean_basin_volumes_Å3": {"C": 7.8, "H": 4.7, "O": 16.1, "N": 8.6}}, "ground_state": {"method": "r²SCAN+rVV10", "program": "our DFT code", "energy_above_hull_meV_per_atom": 275, "magnetic_order": "none"}, "notes_on_the_results": {"notes": ["The remaining notes are on the crystal's structure and ground state.", "Its volume ends 8% smaller than in the measured structure from which it began. The calculation leaves out thermal and zero-point expansion."]}, "run_times": {"this_property": ["Our DFT code, r²SCAN+rVV10 single point with Bader charges (80 atoms, 72 k-points): 40 s on 16 vCPUs (Intel Xeon)."]}}